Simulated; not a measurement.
{"conductor": "NiAl (CsCl type)", "boundary": "Σ9 (221)[1-10] symmetric tilt boundary", "disorientation_deg": 38.9, "guest": "O as an interstitial", "series": ["The resistance that guests add to the Σ9 (221)[1-10] symmetric tilt boundary of NiAl (CsCl type)", "The resistance that O adds to conductors' grain boundaries"], "method": "Landauer transmission at zero bias between two semi-infinite perfect crystals, from plane-wave PAW DFT in our DFT code, in r²SCAN, PBEsol and LAK (the meta-GGA of Lebeda, Aschebrock and Kümmel), all on one structure. The junction's potential comes from a slab of 103 atoms, with about 15 Å or more of each crystal, k-points that span 38 Å or more, a Gaussian smearing of 0.1 eV and no search for lower electronic states. Each crystal's potential comes from a bulk run of its own. The plane waves fade out smoothly around 540 eV in r²SCAN, 510 eV in PBEsol and 570 eV in LAK. The conductance per area, G, is averaged over the electrons' energies at 300 K, with the atoms at rest, and is summed over 519 inequivalent k-points in r²SCAN, which the program refined. With G₁ and G₂ the perfect crystals' ballistic conductances, the specific resistance is 1/G − (1/G₁ + 1/G₂)/2, a formula that takes the arriving electrons' directions to be randomised. 1 fΩ m² is 10⁻¹⁵ Ω m². Those sizes and methods are of the cell with 4.06 guests per nm². The clean boundary has the same cutoffs, in its own repeat.", "structure_found_by": "The clean boundary is flat, ordered and at 0 K. 5,180 trials on interatomic potentials, ranked by the learned potential PET-MAD, proposed its forms, at the crystal's own composition. r²SCAN relaxed the best in a periodic bicrystal, whose boundaries are about 14 Å apart, and this is the lowest that ended soundly, or the simplest that ties with it. It was then set between two perfect crystals at r²SCAN's lattice, which were held at the offset of that bicrystal's grains, and r²SCAN relaxed the 20 Å between them again, in a slab with about 7 Å or more of each. At 1.35 guests per nm², a learned potential proposed the guest's sites, r²SCAN relaxed 8 of them, and the lowest sound one was taken. Each denser cell starts from that site in a smaller repeat, with no new search, so it needn't be the lowest form at its coverage, and whether it would form wasn't calculated. Every cell was relaxed as a bicrystal with guests at one of its two boundaries, whose grains could part and slide, and then between perfect crystals as the clean one was. The guests are an ordered array, and not a random one. The dilute guest had no moment over 0.1 μB, so no cell has spin.", "tests": "On 15 ordered grain boundaries in 11 conductors, 25 Å of each crystal in the slab changed the resistance by at most 0.5%. Relaxing a region about 10 Å thicker around each of those boundaries changed its resistance by at most 2%. As a second code, SIESTA with TBtrans repeated 200 of our smaller ordered boundaries in PBEsol, on the same structures and by the same formula. Of those, 95 had a guest, and 183 were drawn at random. It gave no result on 2 more. Our DFT code's whole resistance differed from SIESTA's by a median 1.3%, and by at most 20%. In seven null tests, in which the guest was the host's own atom in a shaken supercell, the resistance came within 1.5% of the clean boundary's, and our margin for a real change is twice that. Without the refined run, what the guests add in the main method moved by a median 0.2% of the clean boundary's resistance, and by at most 3%, in 51 cells of 19 cases. A null test at copper's coherent twin was then 3.6% off, so without that run the margin is 7% at a boundary that reflects under a tenth.", "lab_check": "We found no usable measurement of what a known amount of an impurity adds to a boundary's resistance. On elemental metals' clean boundaries this method missed its lab check, as in earlier studies, since real polycrystals resisted up to several times as much.", "doubts": ["Some of these results are doubtful; see the notes after them."], "the_dilute_site": {"about": "In r²SCAN, PBEsol and RPBE, on r²SCAN's structures, scaled to each method's lattice, at a fixed length and at 0 K. A negative energy favours the boundary over the guest's lowest such site in the bulk. In 20 tests, twice the area moved such an energy by about 0.04 eV on average (3 to 6% of the mean size), and by 0.2 eV at most. The lab check above isn't of these energies.", "sort": "an added atom", "distance_from_the_boundary's_plane_A": 0.33, "segregation_energy_eV": {"r²SCAN": -2.0, "PBEsol": -1.84, "RPBE": -1.77}}, "by_coverage": [{"guests_per_nm2": 1.35, "guests'_spacing_along_their_rows_and_between_those_A": [8.6, 8.6], "doubts": ["Some of these results are doubtful; see the notes after them."], "results": {"r²SCAN": {"specific_resistance_fOhm_m2": 1.16, "conductance_per_fOhm_m2": 0.4751, "perfect_crystal's_ballistic_conductance_per_fOhm_m2": 1.06, "percent_of_channels_reflected": 55.2, "program's_estimate_of_the_k_sum's_error_in_the_conductance_percent": 0.7}, "PBEsol": {"specific_resistance_fOhm_m2": 1.1, "conductance_per_fOhm_m2": 0.4898, "perfect_crystal's_ballistic_conductance_per_fOhm_m2": 1.06, "percent_of_channels_reflected": 54.0, "program's_estimate_of_the_k_sum's_error_in_the_conductance_percent": 0.7}, "LAK": {"specific_resistance_fOhm_m2": 1.23, "conductance_per_fOhm_m2": 0.4597, "perfect_crystal's_ballistic_conductance_per_fOhm_m2": 1.06, "percent_of_channels_reflected": 56.6, "program's_estimate_of_the_k_sum's_error_in_the_conductance_percent": 0.7}}, "clean_boundary's_specific_resistance_fOhm_m2": {"r²SCAN": 1.11, "PBEsol": 1.06, "LAK": 1.18}, "added_resistance_fOhm_m2": {"r²SCAN": 0.05, "PBEsol": 0.04, "LAK": 0.05}, "added_as_percent_of_the_clean": {"r²SCAN": 4, "PBEsol": 4, "LAK": 4}, "agreement": "All 3 methods with a value have it raise the resistance, by 4%.", "in_r²SCAN": {"guest's_neighbours_within_1.25_times_its_shortest_bonds_A": {"Al": [1.8, 1.81, 1.92], "Ni": [2.05]}, "widening_over_the_clean_boundary_A": 0.05, "grains'_slide_from_the_start_A": 0.08, "largest_change_in_a_distance_under_3.5_A_from_the_start_A": 0.02, "guest's_Bader_charge_e": "left out, as the program doubted its basins"}, "notes_on_the_results": {"doubts": ["In r²SCAN and PBEsol and LAK this cell or the clean one lacks the second, refined self-consistent run, so their difference is less sure."]}}, {"guests_per_nm2": 4.06, "guests'_spacing_along_their_rows_and_between_those_A": [4.0, 6.1], "doubts": ["Some of these results are doubtful; see the notes after them."], "results": {"r²SCAN": {"specific_resistance_fOhm_m2": 1.13, "conductance_per_fOhm_m2": 0.4827, "perfect_crystal's_ballistic_conductance_per_fOhm_m2": 1.06, "percent_of_channels_reflected": 54.4, "program's_estimate_of_the_k_sum's_error_in_the_conductance_percent": 0.7}, "PBEsol": {"specific_resistance_fOhm_m2": 1.06, "conductance_per_fOhm_m2": 0.5003, "perfect_crystal's_ballistic_conductance_per_fOhm_m2": 1.06, "percent_of_channels_reflected": 52.9, "program's_estimate_of_the_k_sum's_error_in_the_conductance_percent": 0.7}, "LAK": {"specific_resistance_fOhm_m2": 1.2, "conductance_per_fOhm_m2": 0.4669, "perfect_crystal's_ballistic_conductance_per_fOhm_m2": 1.06, "percent_of_channels_reflected": 55.9, "program's_estimate_of_the_k_sum's_error_in_the_conductance_percent": 0.7}}, "clean_boundary's_specific_resistance_fOhm_m2": {"r²SCAN": 1.11, "PBEsol": 1.06, "LAK": 1.18}, "added_resistance_fOhm_m2": {"r²SCAN": 0.01, "PBEsol": 0.0, "LAK": 0.02}, "added_as_percent_of_the_clean": {"r²SCAN": 1, "PBEsol": 0, "LAK": 1}, "agreement": "The change is within our margin of 3% in every method.", "in_r²SCAN": {"guest's_neighbours_within_1.25_times_its_shortest_bonds_A": {"Al": [1.81, 1.81, 1.94], "Ni": [2.04]}, "widening_over_the_clean_boundary_A": 0.14, "grains'_slide_from_the_start_A": 0.28, "largest_change_in_a_distance_under_3.5_A_from_the_start_A": 0.23, "guest's_Bader_charge_e": -1.79}, "notes_on_the_results": {"doubts": ["In r²SCAN and PBEsol and LAK this cell or the clean one lacks the second, refined self-consistent run, so their difference is less sure."]}}], "the_boundary": {"about": "In r²SCAN, for the clean boundary in the periodic bicrystal. A bond joins unlike atoms within 3.1 Å. An atom is disturbed if its neighbours lie, as a root mean square, over a tenth of the shortest bond from their places in either grain.", "lattice_constants_A": [2.864, 2.864, 2.864], "energy_J_m2": 1.198, "excess_volume_A3_per_A2": 0.5, "repeat's_area_A2": 24.6, "the_boundary's_plane_is": "no mirror or glide plane", "disturbed_atoms_per_nm2": 61.0, "net_bonds_missing_per_nm2": 24.4, "shortest_distances_A": {"bicrystal": {"Al–Al": 2.65, "Al–Ni": 2.34, "Ni–Ni": 2.4}, "bulk": {"Al–Al": 2.86, "Al–Ni": 2.48, "Ni–Ni": 2.86}}}, "structure_at_4.06_guests_per_nm2": {"guest's_place_among_the_atoms_between_counted_from_0": 19, "repeat_in_the_plane_A": [[4.05, 0.0, 0.0], [2.025, 6.075, 0.0]], "lower_crystal": {"fills_the_heights_below_A": 4.279, "vectors_A": [[4.05, 0.0, 0.0], [-2.025, 6.075, 0.0], [0.0, -2.7, 0.9546]], "atoms_A": [["Ni", 2.026, 4.861, 4.517], ["Al", 2.026, 4.186, 6.904]]}, "atoms_between_A": [["Ni", 2.025, 4.863, 4.515], ["Al", 4.052, 3.513, 4.996], ["Ni", 2.027, 2.156, 5.465], ["Al", 4.053, 0.816, 5.959], ["Ni", 4.057, 5.545, 6.419], ["Al", 2.029, 4.19, 6.901], ["Ni", 4.056, 2.854, 7.383], ["Al", 2.027, 1.496, 7.86], ["Ni", 4.051, 0.133, 8.36], ["Al", 4.051, 4.872, 8.789], ["Ni", 2.025, 3.544, 9.314], ["Al", 4.051, 2.131, 9.735], ["Ni", 2.011, 0.776, 10.211], ["Al", 2.035, 5.545, 10.886], ["Ni", 4.039, 4.101, 11.063], ["Al", 2.043, 2.806, 11.701], ["Ni", 4.047, 1.605, 12.105], ["Ni", 2.138, 0.066, 12.533], ["Al", 4.13, 3.926, 13.507], ["O", 1.761, 3.261, 13.563], ["Al", 2.205, 5.946, 13.742], ["Al", 2.39, 1.737, 14.308], ["Ni", 4.316, 5.678, 15.272], ["Ni", 2.379, 4.093, 15.322], ["Al", 0.275, 0.533, 16.278], ["Ni", 2.299, 1.916, 16.715], ["Al", 4.334, 3.383, 16.753], ["Ni", 2.309, 4.532, 17.657], ["Al", 4.33, 5.94, 18.002], ["Ni", 4.323, 1.302, 18.526], ["Al", 2.303, 2.595, 19.027], ["Ni", 4.328, 3.952, 19.435], ["Al", 2.303, 5.322, 19.939], ["Ni", 2.301, 0.592, 20.417], ["Al", 4.328, 1.94, 20.91], ["Ni", 2.303, 3.302, 21.386], ["Al", 4.33, 4.64, 21.842], ["Ni", 2.307, 5.979, 22.334], ["Al", 2.306, 1.262, 22.806], ["Ni", 4.332, 2.613, 23.283], ["Al", 2.306, 3.96, 23.768]], "upper_crystal": {"fills_the_heights_above_A": 24.001, "vectors_A": [[-4.05, 0.0, 0.0], [2.025, -6.075, 0.0], [0.0, 2.7, 0.9546]], "atoms_A": [["Ni", 4.331, 1.262, 18.512], ["Al", 4.331, 1.937, 20.899]]}}, "notes_on_the_results": {"doubts": ["Few or none of the search's random starts led straight to this form, so a lower one may well exist."]}, "run_times": ["r²SCAN relaxation between two leads, in our DFT code (70 atoms): 10 s on one H200.", "r²SCAN relaxation of a bicrystal and its third vector, in our DFT code, 2 runs (168 to 169 atoms): 34 to 177 s each on 32 vCPUs (AMD EPYC, Intel Xeon).", "r²SCAN relaxation between two leads, in our DFT code, 2 runs (71 to 211 atoms): 80 to 960 s each on 32 vCPUs (AMD EPYC, Intel Xeon).", "r²SCAN transmission in our DFT code (307 atoms): 247 s on one H100.", "PBEsol transmission in our DFT code (307 atoms): 246 s on one H100.", "LAK transmission in our DFT code (307 atoms): 304 s on one H100.", "r²SCAN transmission in our DFT code, 2 runs (102 to 103 atoms): 728 to 1,013 s each on 32 vCPUs (AMD EPYC 9755).", "PBEsol transmission in our DFT code, 2 runs (102 to 103 atoms): 635 to 1,628 s each on 32 vCPUs (AMD EPYC 9755, Intel Xeon).", "LAK transmission in our DFT code, 2 runs (102 to 103 atoms): 718 to 2,024 s each on 32 vCPUs (Intel Xeon).", "r²SCAN relaxation of a bicrystal and its third vector, in our DFT code, 2 runs (56 to 57 atoms): 57 to 142 s each on 16 vCPUs (AMD EPYC 9755)."]}